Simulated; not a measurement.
{"formula": "BaUP2S8", "space_group": "P4_2/mbc", "property": "Bader charges", "method": {"name": "r²SCAN+rVV10, with Bader's analysis of the density", "program": "our DFT code", "known_error": "In our tests on over 100 crystals, our DFT code's and VASP's mean charges of an element differed by 0.01 e in the median, and by about 0.3 e at most, in perchlorates, where our DFT code's match a calculation with all the electrons."}, "notes": ["Sites are numbered by element in the order of the structure's list, and are given only where an element's atoms differ by 0.05 e or more.", "A Bader charge is not an oxidation state: in a salt it's usually smaller, and in an alloy it also counts how the atoms share the space.", "Our own script averages the atoms' charges, and gives any maximum of the density on a bond between two like atoms of a non-metal or metalloid to those atoms.", "The values leave out spin–orbit coupling.", "The remaining notes are on the crystal's structure and ground state.", "A partly filled 5f shell has several states in r²SCAN, and a calculation can end in one that is up to 0.1 eV per atom above the lowest, with another gap and another ranking of the magnetic orders.", "The ground state's moments on uranium are the spins alone, without the orbital moments that spin–orbit coupling brings. The real moments on uranium, and their order, may be quite different, or they may vanish.", "r²SCAN puts the filled 5f levels of uranium too high and the empty ones too low, so the real gap may be much wider than r²SCAN's.", "With spin–orbit coupling a gap in r²SCAN+rVV10 is usually too narrow, so it needn't be nearer the real one than the gap without.", "r²SCAN+rVV10 can choose the wrong magnetic order, or give one to a crystal that really has none."], "caution": "The crystal's structure or ground state is in some doubt; see the notes after the results.", "structure": {"cell": {"a": 11.214, "c": 9.692}, "sites": [["Ba", "4d", 0, 0.5, 0.25], ["U", "4b", 0, 0, 0.25], ["P", "8h", 0.0369, 0.2305, 0], ["S", "8h", 0.1343, 0.0747, 0], ["S", "8h", 0.1395, 0.3764, 0], ["S", "16i", 0.0696, 0.7743, 0.1727]], "relaxed_in": "r²SCAN+rVV10", "starting_structure": "a calculated one from the Materials Project"}, "values": {"mean_charges_e": {"Ba": 1.54, "U": 2.17, "P": 1.63, "S": -0.87}, "charges_of_unlike_sites_e": {"S1": -0.84, "S2": -0.94, "S3": -0.85}, "mean_basin_volumes_Å3": {"Ba": 26.7, "U": 19.2, "P": 10.1, "S": 29.8}}, "ground_state": {"method": "r²SCAN+rVV10", "program": "our DFT code", "energy_above_hull_meV_per_atom": 0, "magnetic_order": "ferromagnetic", "kind_of_order_is_decided_in_this_method": false}, "notes_on_the_results": {"notes": ["The remaining notes are on the crystal's structure and ground state.", "A distortion to a lower symmetry shifts atoms by up to 0.02 Å, which is averaged out in the structure that is given.", "The ground state's band edges weren't searched for again with spin–orbit coupling, so its gap with that may be too wide."]}, "run_times": {"this_property": ["Our DFT code, r²SCAN+rVV10 single point with Bader charges, with its SCF unconverged (96 atoms, 16 k-points, spin-polarised): 59 min on 16 vCPUs (AMD EPYC).", "Our DFT code, r²SCAN+rVV10 single point with Bader charges (96 atoms, 16 k-points, spin-polarised): 80 min on 32 vCPUs (Intel Xeon).", "Together these used 58 vCPU-hours."]}}